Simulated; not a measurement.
{"formula": "CaTiO3", "space_group": "Imma", "property": "band gap", "method": {"name": "HSE06, without phonons or spin–orbit coupling, but for the values that name the coupling", "program": "dft", "known_error": "In our tests on 25 oxides of early transition metals to which it gave 2 to 4 eV, HSE06 missed the measured gap, mostly an edge of absorption, by 0.4 eV on average, and was usually too wide."}, "notes": ["HSE06's band edges were sought on its k-mesh, at points where the ground state's bands lie at or near their edges, and where its own levels pointed to a narrower gap. So a place that symmetry doesn't fix is usually taken from those bands, and is only rough.", "Coordinates of k are in the reciprocal axes of the conventional cell."], "structure": {"cell": {"a": 5.422, "b": 7.601, "c": 5.431}, "sites": [["Ca", "4e", 0, 0.25, 0.4881], ["Ti", "4a", 0, 0, 0], ["O", "4e", 0, 0.25, 0.9159], ["O", "8g", 0.25, 0.0456, 0.25]], "relaxed_in": "r²SCAN", "starting_structure": "a calculated one from the Materials Project"}, "values": {"band_gap_eV": 3.75, "gap_type": "indirect", "valence_top_at": "zone-boundary point k = (0, 1, 0)", "conduction_bottom_at": "Γ", "least_direct_gap_eV": 3.83, "least_direct_gap_at": "near k = (0, 0.5, 0)", "band_gap_with_spin_orbit_eV": 3.75}, "measured": ["Measured on CaTiO3 (perovskite, Pnma): band gap 3.49 eV (commercial sample).", "Measured on CaTiO3 (perovskite): band gap 3.5 eV (approximate value).", "Measured on CaTiO3 (Pnma): band gap 3.6 eV (approximate).", "Measured on CaTiO3 (orthorhombic perovskite, Pnma): smallest direct gap 3.5 eV (Gamma-Gamma, approximate)."], "ground_state": {"method": "r²SCAN", "program": "dft", "energy_above_hull_meV_per_atom": 12, "band_gap_eV": 2.64, "magnetic_order": "none"}, "notes_on_the_results": {"notes": ["Spin–orbit coupling doesn't change the gap in r²SCAN on this structure, and so is taken not to change HSE06's.", "The remaining notes are on the crystal's structure and ground state.", "The crystal lies 12 meV per atom above another structure of this formula, a measured one (COD 1567488) in space group Pnma."]}, "run_times": {"this_property": ["HSE06 single point with band energies (10 atoms, 75 k-points, bands at 5 k-points): 21 s on 16 vCPUs (Intel Xeon).", "r²SCAN+SOC single point with band energies (10 atoms, 72 k-points, with a search for the band edges over many further k-points): 6 s on 16 vCPUs (AMD EPYC).", "Together these used 7.2 vCPU-minutes.", "Of these, the runs added for a study of the band edges with spin–orbit coupling (methods run: r²SCAN+SOC) used 96 vCPU-seconds.", "A calculation may also rest on runs that weren't added for it."]}}